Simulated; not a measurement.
{"formula": "TiFe", "space_group": "Pm-3m", "property": "relaxed structure and ground state", "method": {"name": "r²SCAN", "program": "VASP 6.6.1", "in_general": "The crystal is relaxed with density functional theory in VASP, a plane-wave PAW code, using r²SCAN, a meta-GGA functional, with spin. DFT starts from a learned potential's guess (PET-MAD or PET-OMat) where that lies near the starting structure, and from the starting structure too where the guess goes far. A few collinear magnetic orders are tried wherever a moment survives, and the relaxation keeps the starting symmetry unless such an order lowers it. All this is at 0 K, for perfectly ordered crystals, without zero-point energy, spin–orbit coupling, a Hubbard U or long-range dispersion forces. VASP gives the energies, forces and stresses, and our own optimiser moves the atoms and the cell, with the stress corrected for the finite cutoff.", "caveats": ["r²SCAN puts the magnetic metals Cr, Fe and Co too low in energy beside many of their compounds, so one that has been made can seem unstable, most of all where that element is among its competing phases. In our tests, the formation energies of CoSb, Co₂P, Zr₂Co, HfCo₂, FeGe, FeSi and Cr₃Si lay about 0.1 to 0.2 eV per atom above measured ones, but those of Pt's alloys with Cr or Fe (CrPt₃, FePt, FePt₃ and Fe₃Pt) lay about as far below."]}, "notes": ["r²SCAN puts the magnetic metals Cr, Fe and Co too low in energy beside many of their compounds, so one that has been made can seem unstable, most of all where that element is among its competing phases. In our tests, the formation energies of CoSb, Co₂P, Zr₂Co, HfCo₂, FeGe, FeSi and Cr₃Si lay about 0.1 to 0.2 eV per atom above measured ones, but those of Pt's alloys with Cr or Fe (CrPt₃, FePt, FePt₃ and Fe₃Pt) lay about as far below."], "structure": {"cell": {"a": 2.937}, "sites": [["Ti", "1a", 0, 0, 0], ["Fe", "1b", 0.5, 0.5, 0.5]], "relaxed_in": "r²SCAN", "starting_structure": "a measured one from the Crystallography Open Database", "before_relaxation": {"space_group": "Pm-3m", "cell": {"a": 2.976}, "sites": [["Ti", "1a", 0, 0, 0], ["Fe", "1b", 0.5, 0.5, 0.5]]}}, "values": {"volume_Å3_per_atom": 12.67, "density_g_per_cm3": 6.8, "formation_energy_eV_per_atom": -0.228, "cohesive_energy_eV_per_atom": 4.89, "band_gap_eV": 0.0, "magnetic_order": "none"}, "measured": ["Measured at an unlisted temperature: a = 2.976 Å (Ray et al., Metallurgical Transactions 3, 627, 1972; COD 1522778). The relaxed volume is 3.9% smaller."], "notes_on_the_results": {"notes": ["Relaxed TiFe: space group Pm-3m, 2 atoms in the primitive cell, 12.67 Å³ per atom, 6.80 g/cm³", "Neighbours: Ti has 8 Fe at 2.54 Å and 6 Ti at 2.94 Å. Fe has 8 Ti at 2.54 Å and 6 Fe at 2.94 Å.", "Formation energy: −0.228 eV per atom, from ω-Ti (space group P6/mmm, lower in r²SCAN than its usual form) and ferromagnetic bcc Fe (space group Im-3m).", "Cohesive energy: 4.89 eV per atom, from free atoms. The elements' own are Ti 4.67, Fe 4.66. These all leave out spin–orbit coupling, which usually lowers a free atom's energy more than a bound one's, and so would probably lower the crystal's cohesive energy by up to about 0.05 eV per atom.", "Magnetism: no moments. No lower state came from starting with parallel or opposed spins.", "Band gap (r²SCAN): none, so it is a metal. Its electrons could fill whole bands, but these overlap the next by at least 1.34 eV. The density of states at the Fermi level, averaged over about 0.1 eV, is 0.18 per eV per atom."]}, "run_times": {"this_calculation": ["VASP, r²SCAN single point, 16 runs (light settings): from 29 s (2 atoms, 1,458 k-points) to 1.7 h (8 atoms, 512 k-points, spin-polarised) on 4 vCPUs (AMD EPYC), summing to 2.5 h.", "The learned potential PET-OMat, finite-difference Hessian to precondition DFT's relaxation, 4 runs: from 9 s to 14 s (both of those: 4 atoms) on 4 vCPUs (AMD EPYC), summing to 43 s.", "VASP, r²SCAN relaxation, 2 runs (2 atoms, 2 steps): 65 s (2,048 k-points) and 1.8 min (4,394 k-points) on 4 vCPUs (AMD EPYC).", "VASP, r²SCAN relaxation, 2 runs (4 atoms, 320 k-points, spin-polarised): 15 min (7 steps) and 16 min (6 steps) on 16 vCPUs (AMD EPYC).", "VASP, r²SCAN single point with band energies (2 atoms, 13×13×13 k-mesh, bands at 176 k-points): 62 s on 4 vCPUs (AMD EPYC).", "Together these used 18 vCPU-hours."]}}